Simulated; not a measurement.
{"formula": "Y5Co2B6", "space_group": "R-3m", "property": "optical response and colour of a metal", "method": {"name": "r²SCAN", "program": "dft", "known_error": "In our tests on 21 metals, its reflectance near 633 nm missed the measured one by 4 percentage points in the median, but by 19 to 28 in copper, TiN and AuAl₂, and in an earlier test by 38 in VN."}, "notes": ["The spectrum is that of independent particles, without local fields or spin–orbit coupling. The free electrons' damping isn't calculated, but taken as 0.1 eV. The transitions between bands are smeared by 0.1 eV, and their lifetimes, which would smooth peaks and dips, are left out.", "A reflectance is a flat surface's at normal incidence, and the colour is that of its mirror reflection in daylight. They and ε are means over polarisations. The film is free-standing and has that mean ε, and the sunlight is AM1.5G. The sphere is far smaller than the wavelength, and a value for a range is a mean over photon energy. The dip is the lowest clear local minimum from 390 to 750 nm, and its place is only rough.", "The lowest plasmon is taken as the first energy at which ε₁ rises through zero with an ε₂ under 2, or under 5 if that zero is sharp. The strongest peak of energy loss can lie far higher. Over 8 eV ε₁ often grazes zero, so the plasmon can be many eV wide, and another zero could have counted. Its energy hasn't been tested against measurement."], "values": {"unscreened_plasma_energy_of_free_electrons_eV": 2.06, "least_unscreened_plasma_energy_over_polarisations_eV": 1.13, "polarisation_of_plasmon_and_onset": "across c", "lowest_plasmon_eV": 16.6, "interband_onset_eV": null, "reflectance_percent": {"450 nm": 53, "550 nm": 51, "633 nm": 47, "650 nm": 46}, "permittivity_at_633_nm": {"ε1": 14, "ε2": 18}, "dip_in_reflectance": {"wavelength_nm": 720, "reflectance_percent": 44}, "interband_ε2": {"0.5 eV": 17, "0.75 eV": 13, "1 eV": 15, "1.25 eV": 23, "1.5 eV": 19, "2 eV": 18, "3 eV": 19, "5 eV": 5.4}, "colour_CIELAB": {"L*": 76, "a*": -1, "b*": -3, "C*": 3}, "sunlight_absorbed_by_an_opaque_piece_percent": 51, "daylight_through_a_10_nm_film_percent": 20, "width_of_hyperbolic_range_eV": 0.0, "absorption_of_a_small_sphere_in_water_um2_per_um3": {"400 to 700 nm": 10, "700 to 1350 nm": 3.9}, "mean_interband_ε2_from_800_to_2500_nm": 17}, "structure": {"cell": {"a": 5.396, "c": 23.345}, "sites": [["Y", "3a", 0, 0, 0], ["Y", "6c", 0, 0, 0.2512], ["Y", "6c", 0, 0, 0.4164], ["Co", "6c", 0, 0, 0.1207], ["B", "18g", 0.332, 0, 0.5]], "relaxed_in": "r²SCAN", "starting_structure": "a calculated one, made by putting other elements into a structure from the Materials Project or the Crystallography Open Database and relaxing it with the learned potential PET-OMat"}, "ground_state": {"method": "r²SCAN", "program": "dft", "energy_above_hull_meV_per_atom": 0, "magnetic_order": "none"}, "notes_on_the_results": {"notes": ["The free electrons' plasma energy is 2.06 eV (2.4 across c and 1.1 along c). The plasmon is given for light polarised across c, where the crystal conducts best. That polarisation's ε₁ first rises through zero at 0.41 eV, but with an ε₂ of 25 that is too damped to count as a plasmon. The lowest zero that is sharp, or has little loss, is the plasmon at 16.60 eV.", "Up to 8 eV, the mean ε₂ of the transitions between bands has local peaks of 23 at 1.3 eV and 23 at 2.3 eV. For light polarised across c, the ε₂ of the transitions between bands is already over 1 at 0.3 eV, the lowest energy that is looked at, so no onset is given. A clear window, in which it stays under 1 just above the plasmon, is looked for only where the plasmon lies under 5 eV.", "Between 0.5 and 5 eV, a small sphere of it in water absorbs with its most prominent peak at 4.69 eV, where its cross-section for each volume is 93 μm² per μm³ and ε is −2.3 + 4.6i for the polarisation that absorbs most. The sphere's plasmon needs ε₁ near −3.5 and a small ε₂.", "From 5.74 eV to 6.40 eV, ε₁ is negative for one polarisation and positive for another, and that is the widest of several such stretches. But to count as hyperbolic it has to be larger in size than ε₂ in both, and no such range is 0.05 eV wide. Within that stretch it comes nearest at 6.30 eV, where ε is 0.22 + 4.5i across c and −0.23 + 4.9i along c."]}, "run_times": {"this_property": ["r²SCAN single point with independent-particle optics (13 atoms, 320 k-points, 149 bands, k·p interpolation between the k-points): 93 s on 4 vCPUs (AMD EPYC)."]}}